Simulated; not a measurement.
{"material": "amorphous Hf₄₀Sc₃₄Zr₂₆ oxynitride with 29% N", "family": "amorphous high-κ oxides", "design": {"base": "Zr", "second": "Sc", "second_percent": 34, "third": "Hf", "third_percent": 40, "fourth": null, "fourth_percent": 0, "nitrogen": 29}, "nominal_atomic_percent": {"Hf": 15.39, "N": 17.84, "O": 43.67, "Sc": 13.09, "Zr": 10.01}, "method": "One cell of this glass, which learned potentials quenched from the melt and DFT then relaxed. One cell's values scatter about the glass's. Springs kept the hot anions from pairing. So fast a quench leaves more disorder than a real glass has, and the composition may really crystallise or unmix. VASP then calculated the cells in r²SCAN+rVV10 at one k-point, without spin. A cell counts as relaxed if no force is over 0.15 eV/Å. A learned potential proposes how the ions follow a strain or a field, and directions in which it slides are pinned. That can leave one cell's modulus a fifth too high. The moduli are Voigt's averages, an upper bound. Neighbours are counted within 1.32 times the cation's usual distance to its three nearest anions, and their means are over the cations. The mean bond length averages each kind of bond's median. The formation energy is from the elements' crystals and molecules, whose runs had their own cutoff and k-meshes, with no correction. The electrons' responses are plain r²SCAN's. The spectrum is of independent electrons on a finer mesh, with the empty bands raised by HSE06's shift. Tauc's line is fitted where α is 30,000 to 200,000 per cm, and no gap is given where it ends well below the cells' lowest transitions. The index is at 633 nm, from ε∞ in a finite field, with that spectrum's dispersion.", "check_against_measurements": {"summary": "Against measurements on dense films and bulk glasses of oxides and oxynitrides, this method's mean error, and its root-mean-square error in a change, were: density 1% low and 5% (45 cases); Young's modulus 18% low and 21% (29 cases); index 1% high and 3% (34 cases); dielectric constant κ 3% low and 37% (76 cases); Tauc gap 13% low and 23% (31 cases, and 1 with no value). Over amorphous materials of all sorts, they were 1% high and 2% for 50 bond lengths, and 1% high and 13% for 53 coordination numbers. No formation energy or thermal conductivity was compared.", "properties": {"density": {"bar": "met", "least_change_taken_as_resolved": "12%"}, "Young's modulus": {"bar": "missed, with an error in a change of 21% (23% among films), against a bar of 11% and 64% for predicting no change", "least_change_taken_as_resolved": "26%"}, "refractive index": {"bar": "missed, with an error in a change of 4.1% among films, against a bar of 3.5% and 19% for predicting no change", "least_change_taken_as_resolved": "7%"}, "dielectric constant κ": {"bar": "missed, with an error in a change of 37% (45% among films), against a bar of 15% and 90% for predicting no change", "least_change_taken_as_resolved": "57%"}, "Tauc gap": {"bar": "missed, with an error in a change of 23%, against a bar of 9% and 39% for predicting no change", "least_change_taken_as_resolved": "26%"}, "mean bond length": {"bar": "missed, with an error in a change of 2.7% among films, against a bar of 2% and 22% for predicting no change", "least_change_taken_as_resolved": "4%"}, "mean coordination number": {"bar": "missed, with an error in a change of 13% (15% among films), against a bar of 10% and 69% for predicting no change", "least_change_taken_as_resolved": "17%"}}}, "atoms_in_the_cell": {"Hf": 15, "N": 18, "O": 44, "Sc": 14, "Zr": 10}, "density_g_per_cm3": 6.765, "youngs_modulus_gpa": 160.819, "mean_coordination": 5.821, "mean_bond_length_angstrom": 2.127, "formation_energy_ev_per_atom": -3.126, "static_dielectric_constant": 23.795, "refractive_index": 2.36, "tauc_gap_ev": 3.498, "bulk_modulus_gpa": 154.365, "shear_modulus_gpa": 60.624, "electronic_dielectric_constant": 5.266, "hse06_gap_between_levels_at_gamma_ev": 3.479, "failures": [], "structure_from_the_learned_potential": {"cubic_cell_side_angstrom": 10.817, "positions_angstrom": {"Hf": [[0.255, 10.026, 10.733], [1.752, 8.198, 2.23], [2.359, 5.901, 6.038], [2.788, 7.772, 8.809], [8.679, 10.544, 8.775], [6.094, 2.141, 8.577], [4.408, 2.347, 5.604], [7.964, 7.94, 6.789], [5.375, 4.358, 0.505], [0.318, 6.063, 0.192], [9.099, 2.737, 7.357], [1.778, 0.299, 8.089], [6.683, 0.025, 5.561], [4.356, 9.877, 3.212], [6.761, 4.595, 6.022]], "N": [[4.793, 3.906, 6.904], [9.517, 9.198, 7.468], [9.905, 3.54, 9.135], [8.019, 1.103, 4.382], [7.557, 0.443, 1.659], [2.27, 1.781, 9.509], [7.312, 3.739, 7.955], [1.03, 5.111, 4.619], [6.148, 5.866, 1.851], [9.142, 6.066, 0.283], [6.54, 6.348, 7.061], [8.272, 0.87, 7.102], [5.244, 2.711, 1.552], [4.664, 3.388, 9.631], [7.5, 1.151, 9.828], [3.767, 8.172, 2.08], [3.852, 6.79, 7.382], [5.452, 0.993, 6.97]], "O": [[0.56, 8.071, 0.585], [1.778, 4.342, 7.151], [6.33, 9.398, 3.619], [6.408, 6.18, 9.946], [1.006, 8.173, 4.068], [2.309, 2.151, 1.628], [1.065, 6.224, 2.169], [6.169, 9.043, 6.582], [9.186, 9.431, 10.57], [4.71, 0.071, 1.424], [5.919, 3.458, 4.43], [8.185, 2.999, 2.37], [1.486, 7.629, 6.677], [10.448, 2.101, 5.919], [3.725, 6.223, 10.055], [1.582, 10.147, 1.436], [1.031, 6.634, 9.185], [6.603, 8.479, 0.906], [10.36, 10.722, 3.688], [8.64, 3.92, 5.729], [10.506, 1.149, 0.846], [7.426, 3.859, 0.12], [3.599, 4.853, 1.851], [6.418, 6.245, 4.502], [4.943, 0.571, 9.68], [5.173, 0.832, 4.259], [1.441, 9.401, 9.236], [0.893, 10.583, 6.35], [3.052, 3.244, 4.289], [3.984, 8.861, 4.936], [9.527, 6.881, 5.938], [0.826, 4.15, 0.706], [9.315, 5.034, 3.352], [8.831, 7.894, 2.985], [3.193, 9.716, 7.512], [8.314, 9.411, 5.218], [6.995, 9.314, 9.136], [0.472, 2.695, 3.478], [2.658, 1.856, 6.695], [10.64, 0.567, 9.062], [4.362, 8.704, 9.8], [8.777, 6.866, 8.555], [3.791, 6.092, 4.682], [2.5, 10.675, 3.828]], "Sc": [[8.505, 1.942, 0.583], [7.996, 7.729, 10.336], [6.916, 7.53, 2.986], [0.526, 2.516, 10.314], [9.307, 2.962, 4.081], [3.057, 3.216, 8.215], [8.135, 5.0, 1.753], [5.079, 7.351, 5.758], [8.494, 10.054, 3.15], [2.131, 9.273, 5.464], [4.905, 5.007, 3.436], [5.093, 9.926, 8.161], [10.601, 7.483, 7.736], [1.332, 3.133, 5.479]], "Zr": [[1.098, 0.857, 2.727], [1.826, 4.227, 2.605], [4.843, 7.386, 0.53], [3.837, 1.704, 0.325], [6.541, 1.779, 2.918], [10.375, 6.519, 4.132], [8.368, 4.89, 9.402], [9.751, 10.801, 5.811], [5.151, 5.543, 8.385], [6.381, 10.48, 0.173]]}}, "structure_relaxed_by_dft": {"cubic_cell_side_angstrom": 10.83, "positions_angstrom": {"Hf": [[0.25, 10.024, 10.726], [1.748, 8.218, 2.235], [2.338, 5.929, 6.042], [2.791, 7.782, 8.826], [8.676, 10.571, 8.791], [6.087, 2.153, 8.571], [4.404, 2.32, 5.599], [8.0, 7.916, 6.764], [5.365, 4.372, 0.527], [0.327, 6.074, 0.195], [9.116, 2.745, 7.376], [1.762, 0.282, 8.078], [6.683, 10.817, 5.547], [4.361, 9.886, 3.218], [6.753, 4.573, 6.044]], "N": [[4.824, 3.865, 6.92], [9.506, 9.232, 7.466], [9.903, 3.53, 9.185], [8.031, 1.076, 4.377], [7.564, 0.449, 1.662], [2.268, 1.763, 9.506], [7.341, 3.744, 7.971], [1.035, 5.11, 4.618], [6.159, 5.886, 1.864], [9.156, 6.09, 0.284], [6.544, 6.341, 7.09], [8.286, 0.883, 7.102], [5.275, 2.67, 1.509], [4.641, 3.43, 9.645], [7.498, 1.174, 9.837], [3.768, 8.18, 2.101], [3.849, 6.779, 7.406], [5.459, 0.968, 6.975]], "O": [[0.573, 8.081, 0.572], [1.806, 4.347, 7.142], [6.334, 9.415, 3.629], [6.421, 6.196, 9.965], [1.02, 8.17, 4.086], [2.303, 2.159, 1.605], [1.084, 6.24, 2.168], [6.202, 9.041, 6.608], [9.19, 9.447, 10.594], [4.684, 0.047, 1.414], [5.918, 3.464, 4.421], [8.183, 3.007, 2.381], [1.504, 7.661, 6.708], [10.458, 2.11, 5.923], [3.729, 6.248, 10.098], [1.574, 10.153, 1.415], [1.046, 6.625, 9.204], [6.615, 8.497, 0.921], [10.379, 10.725, 3.673], [8.622, 3.896, 5.726], [10.508, 1.145, 0.853], [7.437, 3.894, 0.132], [3.639, 4.83, 1.869], [6.431, 6.275, 4.534], [4.96, 0.594, 9.674], [5.184, 0.832, 4.264], [1.363, 9.359, 9.178], [0.885, 10.6, 6.339], [3.054, 3.231, 4.29], [4.002, 8.894, 4.97], [9.592, 6.889, 5.954], [0.837, 4.16, 0.709], [9.345, 5.02, 3.349], [8.852, 7.867, 2.994], [3.192, 9.728, 7.542], [8.334, 9.401, 5.199], [7.001, 9.344, 9.18], [0.474, 2.698, 3.471], [2.66, 1.845, 6.691], [10.648, 0.565, 9.074], [4.351, 8.739, 9.822], [8.796, 6.902, 8.559], [3.802, 6.105, 4.713], [2.501, 10.663, 3.801]], "Sc": [[8.498, 1.97, 0.579], [8.003, 7.749, 10.353], [6.923, 7.547, 2.999], [0.534, 2.511, 10.354], [9.326, 2.962, 4.086], [3.056, 3.209, 8.218], [8.149, 5.021, 1.764], [5.079, 7.366, 5.797], [8.519, 10.08, 3.127], [2.134, 9.297, 5.462], [4.927, 5.046, 3.466], [5.103, 9.943, 8.168], [10.636, 7.568, 7.782], [1.341, 3.135, 5.477]], "Zr": [[1.087, 0.859, 2.7], [1.834, 4.229, 2.604], [4.844, 7.417, 0.54], [3.84, 1.693, 0.313], [6.547, 1.8, 2.925], [10.384, 6.53, 4.122], [8.377, 4.917, 9.415], [9.745, 10.812, 5.806], [5.16, 5.542, 8.418], [6.383, 10.508, 0.177]]}}, "run_times": ["melt and quench on the learned potential PET-MAD-S 1.6 (with VASP's single points, to correct its pressure), 6 runs (99 to 101 atoms): 5,315 to 9,520 s each on 4 vCPUs (AMD EPYC).", "r²SCAN+rVV10 relaxation in VASP, 6 runs (99 to 101 atoms): 448 to 2,794 s each on 16 vCPUs (AMD EPYC).", "r²SCAN response to a field in VASP, 4 runs (99 to 101 atoms): 2,575 to 3,652 s each on 16 vCPUs (AMD EPYC).", "r²SCAN+rVV10 force constants in VASP, 4 runs (99 to 101 atoms): 608 to 1,091 s each on 16 vCPUs (AMD EPYC).", "r²SCAN+rVV10 elastic constants in VASP, 6 runs (99 to 101 atoms): 1,417 to 2,772 s each on 16 vCPUs (AMD EPYC).", "HSE06 levels in VASP, 4 runs (99 to 101 atoms): 332 to 543 s each on 16 vCPUs (AMD EPYC).", "r²SCAN optical spectrum in VASP, 4 runs (99 to 101 atoms): 986 to 1,658 s each on 16 vCPUs (AMD EPYC)."]}